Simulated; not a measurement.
{"formula": "EuAu3In3", "space_group": "Pmmn", "property": "magnetic ground state among collinear orders", "method": {"name": "r²SCAN", "program": "dft", "known_error": "On compounds whose moments are Eu's in our tests, it told rightly whether a magnet has a net moment or is an antiferromagnet in 40 of 65, gave a net moment to 25 of the 51 antiferromagnets, and gave moments to all 6 that have no magnetic order. Its competing phases and elements may have used one too. Put on one zero, their energies agreed within 0.13 meV per atom in nine of ten, but about one magnetic run in fifty ended in another state."}, "notes": ["The moments are spins alone, and a site's is that within a sphere whose radius is about 0.4 of its atom's shortest bond.", "The values with spin–orbit coupling rest on a further run, with no atom moved and the spins started along c. All the others leave it out.", "r²SCAN puts Eu's filled 4f levels too high, which narrows the gap of a compound of divalent Eu or closes it, and its volume can be 5% too small.", "r²SCAN can choose the wrong magnetic order in a metal."], "caution": "Some of these results are doubtful; see the notes after them.", "values": {"magnetic_order": "antiferromagnetic", "kind_of_order_is_decided_in_this_method": false, "net_moment_μB_per_formula_unit": 0.0, "site_moments_μB": {"Eu": [6.86, -6.86]}, "with_spin_orbit": {"sizes_of_spin_moments_μB": {"Eu": 6.81}}, "without_it_on_the_same_k_points": {"sizes_of_spin_moments_μB": {"Eu": 6.86}}, "list_of_orders": [{"order": "the ground state's order (spins opposed in all of the Eu–Eu pairs at 4.55 Å, half at 6.09 Å and half at 6.77 Å)", "energy_meV_per_magnetic_atom": -1.5}, {"order": "spins opposed in none of the Eu–Eu pairs at 4.55 Å, none at 6.09 Å and all at 6.77 Å", "energy_meV_per_magnetic_atom": -1.2}, {"order": "parallel spins", "energy_meV_per_magnetic_atom": 0}, {"order": "spins opposed in none of the Eu–Eu pairs at 4.55 Å, half at 6.09 Å and half at 6.77 Å", "energy_meV_per_magnetic_atom": 0.8}]}, "structure": {"origin_choice": 2, "cell": {"a": 4.558, "b": 7.72, "c": 9.183}, "sites": [["Eu", "2a", 0.25, 0.25, 0.2248], ["Au", "2b", 0.25, 0.75, 0.4473], ["Au", "4e", 0.25, 0.0151, 0.9092], ["In", "2b", 0.25, 0.75, 0.1325], ["In", "4e", 0.25, 0.0492, 0.6153]], "relaxed_in": "r²SCAN", "starting_structure": "a calculated one from the Materials Project"}, "ground_state": {"method": "r²SCAN", "program": "dft", "energy_above_hull_meV_per_atom": 0}, "notes_on_the_results": {"notes": ["By their coarse meshes of k-points, the list's energies can be several meV off.", "The magnetic order is undecided, since the lowest states are too close to rank with confidence. One of them has a net moment of 7.0 μB per formula unit, and the values are for another. Spins are opposed in all of the Eu–Eu pairs at 4.56 Å and in half at 6.09 Å. The spins form (100) layers 2.3 Å apart, two up and two down.", "This is the lowest state found from six collinear starts. The list's distances and energies, per Eu, are from rougher runs with fewer k-points, on the structure relaxed from parallel spins. With the two compared states relaxed and with the full k-points, this state lies 1.8 meV per Eu below parallel spins. The list leaves out further states, from +1.3 up.", "Spin–orbit coupling takes the ground state's density of states at the Fermi level from 0.41 to 0.51 per eV per atom."]}}